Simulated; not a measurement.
{"formula": "Ca2MgSi2O7", "space_group": "P-42_1m", "property": "refractive index and optical absorption", "method": {"name": "r²SCAN by independent particles, moved to HSE06's gap, without excitons, local fields, phonons or spin–orbit coupling", "program": "dft", "known_error": "In our tests on 54 crystals with direct gaps over 1.2 eV, it missed the refractive index measured below the gap by 3% on average, while Abbe numbers were about a quarter too high, and absorption near the edge was often only half the measured."}, "notes": ["The onsets share the error of HSE06's gap. In our tests on 19 crystals other than halides to which it gave over 6 eV, HSE06 missed the measured gap, mostly an edge of absorption, by 0.65 eV on average, and was usually too narrow.", "The remaining notes are on the crystal's structure and ground state.", "The gap in r²SCAN is typically 20 to 30% too narrow, by our tests."], "structure": {"cell": {"a": 7.821, "c": 4.984}, "sites": [["Ca", "4e", 0.1682, 0.6682, 0.4956], ["Mg", "2a", 0, 0, 0], ["Si", "4e", 0.3591, 0.8591, 0.0689], ["O", "2c", 0, 0.5, 0.8143], ["O", "4e", 0.3582, 0.8582, 0.7477], ["O", "8f", 0.0819, 0.1847, 0.7812]], "relaxed_in": "r²SCAN", "starting_structure": "a calculated one from the Materials Project"}, "values": {"refractive_index_at_long_wavelengths": 1.64, "electronic_permittivity": 2.68, "refractive_index_at_589_nm": 1.65, "refractive_index_at_589_nm_by_polarisation": {"across c": 1.65, "along c": 1.66}, "birefringence_at_long_wavelengths": 0.009, "birefringence_at_589_nm": 0.009, "abbe_number": 64, "onset_of_direct_absorption_at_1_per_μm_eV": 6.86, "onset_above_band_gap_eV": 0.58, "onset_of_direct_absorption_at_10_per_μm_eV": 7.49, "direct_absorption_at_589_nm_per_μm": 0, "efficiency_of_an_ideal_solar_cell_0.5_μm_thick_by_direct_absorption_percent": 0.0}, "measured": ["The measured optical gap is about 7 eV, between 10 K and room temperature, from the excitation spectra of Eu²⁺, taken here to be of the form with space group P-42_1m (Hölsä et al., ECS Transactions, 2008).", "The measured refractive index is 1.64, for light polarised along c (quoted by Mindat).", "The measured refractive index is 1.632, for light polarised in the basal plane (quoted by Mindat).", "A measured optical gap includes the effect of vibrations, which usually narrow it, by as much as 1 eV in the widest gaps. The exciton's binding lowers it too, and only some calculations include that. It can lie above a calculated one where the gap is indirect or forbidden, or where it is read from a Tauc plot, which depends on the kind of transition that is assumed.", "An index that is measured with visible or near-infrared light lies above its long-wavelength limit, and the more so the nearer the light is to the gap.", "Measured: refractive index 1.63 (akermanite, at 589 nm, single value for birefringent crystal).", "Measured: refractive index 1.632 (åkermanite, single crystal, at 589 nm, in the basal plane, synthetic).", "Measured: refractive index 1.64 (akermanite, at 589 nm, along c).", "Measured: refractive index 1.633 (akermanite, single crystal, at 589 nm, single listed index).", "Measured: refractive index 1.63 (åkermanite, at 589 nm, in the basal plane).", "Measured: refractive index 1.65 (akermanite, at 589 nm, single value).", "Measured: size of the birefringence 0.007 (akermanite, at 589 nm).", "Measured: size of the birefringence 0.008 (åkermanite, at 589 nm, approximate value).", "Measured: size of the birefringence 0.006 (åkermanite)."], "ground_state": {"method": "r²SCAN", "program": "dft", "energy_above_hull_meV_per_atom": 21, "magnetic_order": "none"}, "notes_on_the_results": {"notes": ["Every transition is moved up by 1.07 eV, which makes the least direct gap 6.77 eV, as in HSE06. The band gap in HSE06 is 6.28 eV, and without phonons nothing is absorbed between the two.", "The transition across r²SCAN's least direct gap, at Γ, is allowed: its Kane energy 2|p|²/m is 1.1 eV, as a mean over polarisations (1.6 across c and 0.00 along c). That is summed over the 2 transitions within about 0.03 eV of the lowest.", "Some polarisation reaches 1 per μm at 6.81 eV, and at 7.03 eV all of them do, a spread of 0.21 eV. By axis, it is first reached at 6.81 eV across c and 7.03 eV along c.", "Up to 14 eV, the mean ε₂, smoothed, has peaks of 3.5 at 9.8 eV, 3.5 at 10.5 eV and 2.5 at 13.5 eV."]}, "run_times": {"this_property": ["HSE06 single point (24 atoms, 16 k-points): 30 s on 16 vCPUs (AMD EPYC).", "r²SCAN single point with independent-particle optics, 2 runs (24 atoms, 54 k-points): 16 s (1 k-point for the optics, 68 empty bands) and 3.6 min (93 empty bands) on 4 vCPUs (AMD EPYC).", "Together these used 24 vCPU-minutes."]}}